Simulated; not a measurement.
{"formula": "SnB4O7", "space_group": "Pmn2_1", "property": "point defect", "of": {"defect": "interstitial H"}, "method": {"name": "HSE06 supercell at one k-point, with the atoms held where r²SCAN left them after a search in PBEsol, and corrected for its size", "program": "VASP 6.6.1, with our DFT code for the band gap and the permittivities, and pydefect 0.10.1 for the correction", "known_error": "Hydrogen's levels were 0.09 eV from measured ones on average in eight semiconductors, though in wide gaps it came out deep where a shallow state is also seen."}, "notes": ["Charges from +1 to −1 were calculated, in a supercell of 120 atoms whose images lie 9.6 Å apart. There, at one mean-value k-point, away from Γ, VASP relaxed twelve defect structures with PBEsol, and then, with r²SCAN, the best at each charge that the defect held. A relaxation stops, often at its first step in the second functional, once it is predicted to gain under 4 meV more in the first or 8 meV in the second, and that gain is counted. One that runs out of steps may have up to 50 meV left. The size correction (after Kumagai and Oba) uses a static permittivity of 13 to 27 by axis.", "Only its likeliest places were calculated, so a lower one may have been missed. Only the nearest neighbours are listed, so longer bonds may be left out.", "The remaining notes are on the crystal's structure and ground state.", "The measured crystal that matches it was made under high pressure, and may be only metastable at normal pressure.", "The gap in r²SCAN is typically 20 to 30% too narrow, by our tests."], "caution": "Some of these results are doubtful; see the notes after them.", "values": {"host_band_gap_eV": 4.79, "stable_charges": [1, -1], "transition_levels": [{"charges": "+1/-1", "above_valence_band_eV": 3.3, "below_conduction_band_eV": 1.5}]}, "structure": {"cell": {"a": 10.872, "b": 4.451, "c": 4.237}, "sites": [["Sn", "2a", 0, 0.1705, 0], ["B", "4b", 0.1227, 0.6721, 0.445], ["B", "4b", 0.2489, 0.8238, 0.9143], ["O", "2a", 0, 0.768, 0.3361], ["O", "4b", 0.1382, 0.7273, 0.7744], ["O", "4b", 0.143, 0.3591, 0.3645], ["O", "4b", 0.2189, 0.8713, 0.2684]], "relaxed_in": "r²SCAN", "starting_structure": "a measured one from the Crystallography Open Database"}, "ground_state": {"method": "r²SCAN", "program": "our DFT code", "energy_above_hull_meV_per_atom": 0, "magnetic_order": "none"}, "notes_on_the_results": {"notes": ["VASP then ran HSE06 on four of the defect's structures and on the perfect cell, with the atoms held. Those are the states that were stable in r²SCAN or might become so, and the hybrid hasn't tested any other charge. The valence-band top is the perfect cell's highest level, moved by r²SCAN's step from its k-point to the true top, and the gap of 4.8 eV is HSE06's by our DFT code. These values leave out spin–orbit coupling, which narrows the ground state's gap by 0.05 eV.", "As the Fermi level rises through the gap, the defect's charge goes from +1 to −1. (+1/−1) lies 3.30 eV above the valence-band top and 1.50 eV below the conduction-band bottom. It takes more than one electron at once (negative U), and there the charge 0 lies 0.97 eV higher.", "Counting from the valence-band top, the study from r²SCAN's energies, in the same gap, has (+1/−1) at 3.29 eV.", "At a charge of +1, it has 1 O at 1.00 Å, and one Sn atom has moved 0.7 Å away from it. At a charge of −1, it has 2 Sn at 1.84 to 1.98 Å and 3 O at 2.17 to 2.20 Å.", "HSE06 often makes so wide a gap too narrow, by a few tenths of an eV or, in the widest, by over 2 eV, so levels may lie further from one edge or both than is given, and one just inside the true gap may be missed."]}, "run_times": {"this_property": ["Our DFT code, r²SCAN single point (24 atoms, 60 k-points): 15 s on 4 vCPUs (AMD EPYC).", "Our DFT code, HSE06 single point with band energies (24 atoms, 36 k-points, bands at 1 k-point): 51 s on 16 vCPUs (AMD EPYC).", "Our DFT code, r²SCAN single point with band energies (24 atoms, 147 k-points, bands at 4 k-points): 25 s on 4 vCPUs (AMD EPYC).", "Our DFT code, r²SCAN DFPT Γ-point phonons, permittivity and Born charges with their ground state (24 atoms, 60 k-points, further k-points of its own for the field's response): 56 s on 16 vCPUs (AMD EPYC).", "pydefect, finite-size charge corrections, 18 runs: 2 to 4 s each on 4 vCPUs (AMD EPYC), summing to 46 s.", "Its runs, timed or not, include those on the perfect crystal, and the semilocal search for the defect's structures."]}}